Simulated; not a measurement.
{"formula": "SrHf(PO4)2", "space_group": "C2/m", "property": "dielectric response", "method": {"name": "r²SCAN perturbation theory, at 0 K", "program": "dft"}, "notes": ["The indices and the reflectance, at normal incidence, hold well below the gap and above the vibrations, and the polarisability is by Clausius and Mossotti's relation. A single permittivity is a mean over directions, and the single index and the reflectance follow from the mean electronic permittivity. The principal indices are listed lowest first, and the birefringence is their spread.", "Tensors have x along a and y in the plane of a and b, and a Born tensor is that of the atom at its site's listed position, with a row for each direction of the field. An element's sites are numbered in the structure's order.", "The listed frequencies are harmonic, at Γ and transverse, with each degenerate set given once, and a negative one is imaginary. Stability away from Γ wasn't calculated.", "The values leave out spin–orbit coupling.", "The remaining notes are on the crystal's structure and ground state.", "The gap in r²SCAN is typically 20 to 30% too narrow, by our tests."], "caution": "Some of these results are doubtful; see the notes after them.", "values": {"static_permittivity": null, "electronic_permittivity": 2.83, "ionic_permittivity": null, "refractive_index": 1.68, "principal_refractive_indices": [1.673, 1.682, 1.696], "birefringence": 0.023, "reflectance_below_the_gap": 0.065, "electronic_polarisability_Å3_per_formula_unit": 15.1, "static_permittivity_tensor": null, "electronic_permittivity_tensor": [[2.86, 0, 0.03], [0, 2.83, 0], [0.03, 0, 2.81]], "born_charges_e": [{"site": "Sr", "mean": 2.58, "tensor": [[2.44, 0, 0.1], [0, 2.32, 0], [-0.21, 0, 2.97]]}, {"site": "Hf", "mean": 5.15, "tensor": [[5.61, 0, -0.69], [0, 5.14, 0], [0.79, 0, 4.7]]}, {"site": "P", "mean": 3.85, "tensor": [[3.87, 0, 0.54], [0, 4.16, 0], [-0.28, 0, 3.52]]}, {"site": "O1", "mean": -2.0, "tensor": [[-3.21, 0, -1.17], [0, -1.14, 0], [-1.0, 0, -1.65]]}, {"site": "O2", "mean": -1.65, "tensor": [[-1.62, 0, 0.24], [0, -1.29, 0], [0.52, 0, -2.04]]}, {"site": "O3", "mean": -2.03, "tensor": [[-1.53, -0.89, 0.35], [-0.84, -2.73, 0.77], [0.24, 0.5, -1.83]]}], "infrared_active_frequencies_cm-1": [-32, 85, 99, 133, 183, 190, 214, 233, 322, 401, 433, 524, 572, 628, 941, 959, 1026, 1124], "permittivity_that_each_adds": null, "other_optical_frequencies_cm-1": [125, 141, 194, 214, 267, 357, 420, 469, 544, 575, 655, 963, 989, 1052, 1209], "highest_polar_longitudinal_frequency_cm-1": 1211}, "structure": {"cell": {"a": 8.315, "b": 5.318, "c": 7.528, "beta": 92.39}, "sites": [["Sr", "2a", 0, 0, 0], ["Hf", "2c", 0, 0, 0.5], ["P", "4i", 0.3636, 0, 0.7277], ["O", "4i", 0.2358, 0, 0.575], ["O", "4i", 0.2985, 0, 0.9111], ["O", "8j", 0.0304, 0.2625, 0.2977]], "relaxed_in": "r²SCAN", "starting_structure": "a calculated one, made by putting other elements into a structure from the Materials Project or the Crystallography Open Database and relaxing it with the learned potential PET-OMat"}, "ground_state": {"method": "r²SCAN", "program": "dft", "energy_above_hull_meV_per_atom": 9, "magnetic_order": "none"}, "notes_on_the_results": {"notes": ["The static permittivity is too unsure to count as a result. A vibration at Γ is imaginary, at 32i cm⁻¹, so in r²SCAN the crystal would distort, unless zero-point motion or heat holds it. The ions' response holds only at a minimum. Moving the atoms along the vibration at 32i cm⁻¹ would lower the space group to C2. From the electrons and the real vibrations alone, the static permittivity would be 8.24 along b, and from 7.81 to 9.52 in the plane of a and c, with a mean of 8.52. That leaves out a polar vibration that came out imaginary or at zero, so a real crystal's value may be far higher for a field along that vibration's dipole.", "The lowest optical vibration's kinetic energy is 52% Sr and 42% O, and the highest one's 57% O and 43% P.", "By site, the lowest vibration's kinetic energy is 52% Sr, 23% O2 and 15% O3.", "The structure's symmetry forbids piezoelectricity."], "on_the_method": {"known_error": "In our tests against measurements, in r²SCAN, electronic permittivities under 5, in transition metals' compounds, were typically 10% off (4 crystals)."}}, "run_times": {"this_property": ["r²SCAN DFPT Γ-point phonons, permittivity and Born charges with their ground state (12 atoms, 63 k-points, further k-points of its own for the field's response): 21 s on 16 vCPUs (AMD EPYC)."]}}